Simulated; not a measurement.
{"formula": "C14H14AgClN4O6", "space_group": "C2/c", "property": "band gap under pressure", "method": {"name": "r²SCAN+rVV10, from cells of slightly less and more volume with the shape and atoms relaxed, at 0 K", "program": "dft", "known_error": "In our tests of r²SCAN on nine mostly stiff crystals without moments, the gap's dE/d ln V was on average 1.0 eV from the measured one and its dE/dP 7 meV per GPa, though a soft crystal's error per GPa can be many times that."}, "notes": ["Its molecules, chains or layers are only weakly bound to one another, so the modulus, and any slope per GPa, is rough.", "The remaining notes are on the crystal's structure and ground state.", "r²SCAN+rVV10 puts Cu's and Ag's filled d levels too high, so such a compound's gap is typically 0.6 to 1.1 eV too narrow, and can close."], "structure": {"cell": {"a": 23.24, "b": 5.054, "c": 13.561, "beta": 108.56}, "sites": [["Ag", "4a", 0, 0, 0], ["C", "8f", 0.0779, 0.4927, 0.4951], ["C", "8f", 0.1074, 0.2929, 0.6563], ["C", "8f", 0.1212, 0.31, 0.0299], ["C", "8f", 0.1514, 0.4848, 0.6975], ["C", "8f", 0.158, 0.3115, 0.1329], ["C", "8f", 0.1913, 0.4513, 0.807], ["C", "8f", 0.2395, 0.1661, 0.5379], ["O", "8f", 0.0335, 0.2573, 0.1997], ["O", "8f", 0.0423, 0.0727, 0.8272], ["O", "8f", 0.2015, 0.2267, 0.8453], ["N", "8f", 0.0709, 0.2976, 0.5576], ["N", "8f", 0.2164, 0.3285, 0.3585], ["H", "8f", 0.0481, 0.4889, 0.4153], ["H", "8f", 0.101, 0.1333, 0.705], ["H", "8f", 0.1255, 0.1607, 0.9755], ["H", "8f", 0.1921, 0.1601, 0.1617], ["H", "8f", 0.196, 0.2426, 0.5407], ["H", "8f", 0.2031, 0.1464, 0.3275], ["H", "8f", 0.2334, 0.0386, 0.0117], ["Cl", "4e", 0, 0.0922, 0.25]], "relaxed_in": "r²SCAN+rVV10", "starting_structure": "a measured one from the Crystallography Open Database"}, "values": {"gap_slope_with_pressure_meV_per_GPa": -127, "gap_slope_with_log_volume_eV": 2.34, "least_direct_gap_slope_with_log_volume_eV": 2.09, "hydrostatic_bulk_modulus_GPa": 18.4}, "ground_state": {"method": "r²SCAN+rVV10", "program": "dft", "energy_above_hull_meV_per_atom": 424, "band_gap_eV": 2.45, "magnetic_order": "none"}, "notes_on_the_results": {"notes": ["With 2% less and more volume (steps of 0.02 in ln V), and the shape and atoms relaxed, the pressure changes by +0.40 and −0.33 GPa, which is a bulk modulus of 18.4 GPa. Each 1% of volume changes a by 0.63%, b by 0.17% and c by 0.44%, and the angles too.", "The r²SCAN+rVV10 gap changes by −47 meV when squeezed and by +47 meV when stretched, so dE/d ln V is 2.34 eV and dE/dP is −127.5 meV per GPa.", "The least direct gap changes by −42 meV when squeezed and by +42 meV when stretched, so its dE/d ln V is 2.09 eV and its dE/dP is −113.6 meV per GPa.", "The remaining notes are on the crystal's structure and ground state.", "Its volume ends 6% smaller than in the measured structure from which it began. The calculation leaves out thermal and zero-point expansion."]}, "run_times": {"this_property": ["r²SCAN+rVV10 relaxation in a fixed cell, 9 runs (80 atoms, 60 k-points): from 17 s (2 steps) to 3.3 min (10 steps) on 16 vCPUs, summing to 14 min.", "r²SCAN+rVV10 single point with band energies, 3 runs (80 atoms, 15 k-points): from 19 s (bands at 15 k-points) to 22 s (bands at 23 k-points) on 16 vCPUs (Intel Xeon), summing to 62 s.", "Together these used 4.1 vCPU-hours."]}}